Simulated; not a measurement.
{"formula": "TlInGeCl6", "space_group": "P312", "property": "band gap", "method": {"name": "HSE06, without phonons or spin–orbit coupling, but for the values that name the coupling", "program": "dft", "known_error": "In our tests on 31 oxides and halides of Zn, Cd, Ga, In, Ge, Sn or Sb, HSE06's gap was nearly always narrower than the measured one, by 0.55 eV on average."}, "notes": ["HSE06's band edges were sought on its k-mesh, at points where the ground state's bands lie at or near their edges, and where its own levels pointed to a narrower gap. So a place that symmetry doesn't fix is usually taken from those bands, and is only rough.", "The change that spin–orbit coupling makes to the gap is from HSE06 made self-consistent with it.", "In our tests on five halides of Tl or Pb, HSE06's gap with the coupling was 0.4 to 1.0 eV narrower than the measured one.", "Coordinates of k are in the reciprocal axes of the conventional cell."], "values": {"band_gap_eV": 3.56, "gap_type": "indirect", "valence_top_at": "Γ", "conduction_bottom_at": "near k = (0.33, 0.33, 0.31)", "least_direct_gap_eV": 3.95, "least_direct_gap_at": "near k = (0, 0, 0.17)", "band_gap_with_spin_orbit_eV": 3.43, "least_direct_gap_with_spin_orbit_eV": 3.85}, "structure": {"cell": {"a": 6.761, "c": 6.748}, "sites": [["Tl", "1a", 0, 0, 0], ["In", "1d", "1/3", "2/3", 0.5], ["Ge", "1f", "2/3", "1/3", 0.5], ["Cl", "6l", 0.0154, 0.3793, 0.2806]], "relaxed_in": "r²SCAN+rVV10", "starting_structure": "a calculated one from the Alexandria database"}, "ground_state": {"method": "r²SCAN+rVV10", "program": "dft", "energy_above_hull_meV_per_atom": 52, "band_gap_eV": 2.95, "band_gap_with_spin_orbit_eV": 2.82, "magnetic_order": "none"}, "run_times": {"this_property": ["HSE06 single point with band energies, 2 runs (9 atoms, bands at 3 k-points): 22 s (3×3×3 k-mesh) and 43 s (4×4×4 k-mesh) on 16 vCPUs (Intel Xeon).", "HSE06+SOC single point with band energies (9 atoms, 3×3×3 k-mesh, bands at 3 k-points): 3.7 min on 16 vCPUs (Intel Xeon).", "Together these used 77 vCPU-minutes."]}}